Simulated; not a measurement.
{"formula": "La2Pt6GeB", "space_group": "I4mm", "property": "Bader charges", "method": {"name": "r²SCAN, with Bader's analysis of the density", "program": "our DFT code", "known_error": "In our tests on over 100 crystals, our DFT code's and VASP's mean charges of an element differed by 0.01 e in the median, and by about 0.3 e at most, in perchlorates, where our DFT code's match a calculation with all the electrons."}, "notes": ["Sites are numbered by element in the order of the structure's list, and are given only where an element's atoms differ by 0.05 e or more.", "A Bader charge is not an oxidation state: in a salt it's usually smaller, and in an alloy it also counts how the atoms share the space.", "Our own script averages the atoms' charges, and gives any maximum of the density on a bond between two like atoms of a non-metal or metalloid to those atoms.", "Electrons between the atoms, as in an electride, count as an atom's unless the density has a maximum there.", "The values leave out spin–orbit coupling."], "structure": {"cell": {"a": 5.83, "c": 10.733}, "sites": [["La", "4b", 0, 0.5, 0], ["Pt", "2a", 0, 0, 0.0531], ["Pt", "2a", 0, 0, 0.5735], ["Pt", "8c", 0.2385, 0.2385, 0.7512], ["Ge", "2a", 0, 0, 0.3548], ["B", "2a", 0, 0, 0.8546]], "relaxed_in": "r²SCAN", "starting_structure": "a calculated one from the Alexandria database"}, "values": {"mean_charges_e": {"La": 1.72, "Pt": -0.72, "Ge": 0.53, "B": 0.32}, "charges_of_unlike_sites_e": {"Pt1": -0.94, "Pt2": -0.94, "Pt3": -0.6}, "mean_basin_volumes_Å3": {"La": 19.3, "Pt": 20.6, "Ge": 12.6, "B": 7.5}}, "ground_state": {"method": "r²SCAN", "program": "our DFT code", "energy_above_hull_meV_per_atom": 37, "magnetic_order": "none"}, "run_times": {"this_property": ["Our DFT code, r²SCAN single point with Bader charges (10 atoms, 600 k-points): 32 s on 4 vCPUs (AMD EPYC)."]}}